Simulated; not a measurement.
{"title": "Later ligand exchange, on hydroxylated α-Al₂O₃(0001), with 15.3 bridging OH per nm²: first InMe₃ binds at O–H and loses Me as CH₄; then the grafted group loses Me as CH₄ to another O–H; and in this step the grafted group loses Me as CH₄ to another O–H", "sort": "later ligand exchange", "process": "Steps of this sort occur in a precursor's half-cycle of atomic layer deposition. These molecules and this surface are one of many combinations that were calculated for comparison, and need not be a working process.", "equation": "O–H* + (O)₂InMe* → (O)₃In* + CH₄", "notation": "A star marks what is bound to the surface. The atoms before a grafted atom count the surface's hydrogens that its ligands have taken, and it may be bonded to more. Me is methyl.", "surface": "hydroxylated α-Al₂O₃(0001), with 15.3 bridging OH per nm², carrying the product of O–H* + InMe₃ → O–InMe₂* + CH₄, and then of O–H* + O–InMe₂* → (O)₂InMe* + CH₄. Its In atom is bonded to two O and one OH of the face's own", "molecules": ["InMe₃, trimethylindium (TMIn)", "CH₄, methane"], "series": [{"series": "on several surfaces: first InMe₃ binds at X–H and loses Me as CH₄; then the grafted group loses Me as CH₄ to another X–H; and in this step the grafted group loses Me as CH₄ to another X–H", "what_changes": "the surface", "here": "hydroxylated α-Al₂O₃(0001), with 15.3 bridging OH per nm²"}, {"series": "on hydroxylated α-Al₂O₃(0001), with 15.3 bridging OH per nm²: first MMe₃ binds at O–H and loses Me as CH₄; then the grafted group loses Me as CH₄ to another O–H; and in this step the grafted group loses Me as CH₄ to another O–H", "what_changes": "the central atom M", "here": "In"}, {"series": "on hydroxylated α-Al₂O₃(0001), with 15.3 bridging OH per nm²: InMe₃ loses one Me after another, the first as it arrives from the gas", "what_changes": "the number of ligands already lost", "here": 2}], "method": {"slab": "The slab was cut from the bulk crystal, with 4 Al–O₃–Al layers, of which the lowest is held. Each outer Al was replaced by three H. Its back is bare and relaxed. The cell has r²SCAN+rVV10's own lattice constants. For this record DFT relaxed all but the 35 held atoms of the slab's 157 (Al₄₉InCH₂₂O₈₄), in a periodic cell of 12.58 by 12.58 Å at 120° (1.37 nm²) that is 22.5 Å high. Any DFT that went into making the slab beforehand, as for its lattice constants, was done in our DFT code, another plane-wave PAW code.", "dft": "Plane-wave PAW DFT in VASP 6.6.1, with a cutoff of 500 eV, the Γ point alone, Gaussian smearing of 0.01 eV and a dipole correction. Each gas is one molecule in a box, at the same cutoff. The PAW datasets are VASP's Al, C_GW_new, H_GW, In_d and O_GW_new, whose projectors are applied in real space on slabs. Structures were converged on r²SCAN+rVV10's own forces, to 0.03 eV/Å unless a doubt says otherwise, by our optimiser, in which a learned potential only chooses the next point. Each energy is then a single point from a fresh start, with its total moment held at a whole number. Where a closed shell on a slab had orbitals that polarise easily, or a narrow gap, a start with opposed moments was tried too, and a triplet if that won, if the gap was narrow or, in r²SCAN+rVV10, if one atom had filled and empty levels close together. A molecule with a small gap was tried at other total moments. Other methods began from r²SCAN+rVV10's moments, and on a slab kept an open shell's total. The lowest state is given, and that search can miss a lower one. The values in HSE06-D3(BJ), rev-vdW-DF2 and RPBE are such single points on r²SCAN+rVV10's structures, and not those methods' own minima or saddles. RPBE has no dispersion term, so can put a state that dispersion binds, as it does a large adsorbed molecule, far too high. Short launches in RPBE start each run, seed its spins, and print the charges of r²SCAN+rVV10's orbitals, which they then hold still. Their energies and forces, of which VASP can warn, aren't used.", "search": "Paths were searched with the potential PET-MAD (PET-MAD-S 1.6, learned from r²SCAN without spin), with D3(BJ) added. From 9 choices of reacting atoms it relaxed 226 poses with the bonds half made, tried to climb from 18 of them to saddles, and drove the bonds from 20 other starts, and found 33 paths, repeats included. The choices were of these sorts: at an OH bonded to two Al and one In, with that group's own hydrogen; at an OH bonded to two Al, with that group's own hydrogen; at an OH bonded to two Al and one In, with the proton of a neighbour, an OH bonded to two Al; at an OH bonded to two Al, with the proton of a neighbour, an OH bonded to two Al. A second learned potential made 139 further searches for saddles. 3 of the lowest paths were then tried in DFT. The record gives one that runs downhill from the gas if there is one, and otherwise the lowest, preferring those without side reactions. Each saddle has a negative curvature in DFT, and was followed down on both sides. A lower path, or another reaction altogether, may exist.", "zero_point_terms": "They are harmonic, from the vibrations of 11 atoms at and around the reacting bonds, with all the others held. Each is for r²SCAN+rVV10's own states, and needn't suit a method whose value is between others. DFT's are from central differences of 0.03 Å, which soften the turning of an X–H, so that a free H₂'s or HF's reads up to about 200i cm⁻¹. "}, "known_errors": ["This sort of step missed our check against measurements. Against 4 measured apparent activation energies, of silanes with silica's OH and of water with Al–CH₃, with zero-point terms added, r²SCAN+rVV10 was off by 0.27 eV on average (31% of their mean size), and too low in 2. On the same structures the error was 0.26 eV (30%) in HSE06-D3(BJ), 0.28 eV (33%) in rev-vdW-DF2, 0.48 eV (56%) in RPBE. Of 5 differences over 0.3 eV between those cases, r²SCAN+rVV10 had the right sign in 3, and was off by 0.45 eV (55%) on average. One reference was measured in supercritical CO₂, and one is our slope through two measured rates. No barrier of a metal precursor, or on a nitride, was checked. As a rough test of energies, one molecule's ligand exchanges in r²SCAN+rVV10 released this share of a whole cycle's measured heat, which includes the film's condensation: 72% for Al₂O₃. These checks, and any counts of repeated searches, are from calculations in our DFT code, another code. On our DFT code's structures for 81 cases, VASP's barriers and energies differed from that code's by a mean 0.016 eV in r²SCAN+rVV10 (1.4% of their mean size), by 0.009 eV or less in HSE06-D3(BJ) and RPBE (under 1%), and by 0.031 eV in rev-vdW-DF2 (3%). In the 38 quickest of 64 cases that were repeated whole, r²SCAN+rVV10's values differed by a median 0.013 eV (1%). But three of those searches ended with another path or site, and had values up to fourfold, or 1.5 eV, apart.", "In 97 random steps of this kind, searched with one potential, a second search with twice the tries found a path more than 0.1 eV lower, or one with no barrier, in 16, where barriers averaged 0.9 eV. Three slower ones hadn't ended, and neither search can find a mechanism that wasn't among its routes.", "In our DFT code, a finer k-mesh moved barriers and reaction energies by under 0.01 eV on average (under 1%), and by 0.17 eV at most.", "Energies are electronic ones, extrapolated to no smearing, with no zero-point, thermal or entropy terms and no spin–orbit coupling. They hold for this slab and coverage, and the slab's size wasn't varied for this case."], "reacting_bonds": {"site_and_mechanism": "at an OH bonded to two Al and one In, with that group's own hydrogen", "bonds_to_form": ["H134–C154"], "bonds_to_break": ["O113–H134", "In153–C154"]}, "outcome": "One saddle was found on the path.", "values": [{"quantity": "barrier", "definition": "The energy of the saddle less that of the path's start.", "eV": {"r²SCAN+rVV10": 2.06, "HSE06-D3(BJ)": 2.15, "rev-vdW-DF2": 2.03, "RPBE": 2.21}, "agreement": "The slab's 3 methods with dispersion span 0.12 eV, or 6% of r²SCAN+rVV10's value.", "zero_point_term_to_add_eV": {"r²SCAN+rVV10": -0.14}}, {"quantity": "reverse barrier", "definition": "The energy of the saddle less that of the path's end.", "eV": {"r²SCAN+rVV10": 0.89, "HSE06-D3(BJ)": 0.9, "rev-vdW-DF2": 0.81, "RPBE": 0.9}, "agreement": "The slab's 3 methods with dispersion span 0.09 eV, or 10% of r²SCAN+rVV10's value.", "zero_point_term_to_add_eV": {"r²SCAN+rVV10": -0.12}}, {"quantity": "reaction energy", "definition": "The energy of the products apart less that of the surface before the step. It's negative where the step releases energy. The surface after was relaxed from this path's end, and may not be in its lowest form.", "eV": {"r²SCAN+rVV10": 1.39, "HSE06-D3(BJ)": 1.43, "rev-vdW-DF2": 1.35, "RPBE": 1.16}, "agreement": "The slab's 3 methods with dispersion agree on the sign, and span 0.08 eV, or 6% of r²SCAN+rVV10's value. RPBE, without dispersion, has the same sign as r²SCAN+rVV10.", "zero_point_term_to_add_eV": {"r²SCAN+rVV10": -0.05}}, {"quantity": "reaction energy before anything leaves", "definition": "The energy of the path's end less that of the surface before the step.", "eV": {"r²SCAN+rVV10": 1.09, "HSE06-D3(BJ)": 1.15, "rev-vdW-DF2": 1.14, "RPBE": 1.21}, "agreement": "The slab's 3 methods with dispersion agree on the sign, and span 0.06 eV, or 6% of r²SCAN+rVV10's value. RPBE, without dispersion, has the same sign as r²SCAN+rVV10.", "zero_point_term_to_add_eV": {"r²SCAN+rVV10": -0.01}}, {"quantity": "desorption energy of what leaves", "definition": "The energy of the products apart less that of the path's end. It includes the surface's relaxation afterwards, and no barrier to it was searched for.", "eV": {"r²SCAN+rVV10": 0.3, "HSE06-D3(BJ)": 0.28, "rev-vdW-DF2": 0.21, "RPBE": -0.05}, "agreement": "The slab's 3 methods with dispersion agree on the sign, and span 0.09 eV, or 30% of r²SCAN+rVV10's value. RPBE, without dispersion, has the opposite sign to r²SCAN+rVV10.", "zero_point_term_to_add_eV": {"r²SCAN+rVV10": -0.04}}], "rate_constants": {"about": "log₁₀ of rates in s⁻¹ over one saddle at one site, by harmonic transition-state theory. Each takes its method's energies, and r²SCAN+rVV10's quantum vibrations of the atoms that the zero-point terms cover, with those under 50 cm⁻¹ raised to that. The spread is that of the methods with dispersion. It isn't the whole error, since tunnelling, other paths, anharmonic motion and the other atoms' entropy are left out. None is given where a barrier is too low for the theory, or from a molecule that the method binds by under 3kT. They haven't been checked against measurements, and aren't rates of growth or etching.", "tables": [{"of": "From the path's start over the saddle.", "rates": [{"celsius": 100, "log10_per_second": {"r²SCAN+rVV10": -13.6, "HSE06-D3(BJ)": -14.8, "rev-vdW-DF2": -13.1, "RPBE": -15.6}, "spread_in_decades": 1.7}, {"celsius": 200, "log10_per_second": {"r²SCAN+rVV10": -8.1, "HSE06-D3(BJ)": -9.0, "rev-vdW-DF2": -7.7, "RPBE": -9.6}, "spread_in_decades": 1.3}, {"celsius": 300, "log10_per_second": {"r²SCAN+rVV10": -4.5, "HSE06-D3(BJ)": -5.3, "rev-vdW-DF2": -4.1, "RPBE": -5.8}, "spread_in_decades": 1.2}, {"celsius": 400, "log10_per_second": {"r²SCAN+rVV10": -1.9, "HSE06-D3(BJ)": -2.6, "rev-vdW-DF2": -1.7, "RPBE": -3.0}, "spread_in_decades": 0.9}]}, {"of": "Backwards from the path's end over the saddle. The molecule can desorb instead, so this doesn't rank gases by how readily they react.", "rates": [{"celsius": 100, "log10_per_second": {"r²SCAN+rVV10": 1.6, "HSE06-D3(BJ)": 1.4, "rev-vdW-DF2": 2.6, "RPBE": null}, "spread_in_decades": 1.2}, {"celsius": 200, "log10_per_second": {"r²SCAN+rVV10": 3.7, "HSE06-D3(BJ)": 3.6, "rev-vdW-DF2": 4.5, "RPBE": null}, "spread_in_decades": 0.9}, {"celsius": 300, "log10_per_second": {"r²SCAN+rVV10": 5.1, "HSE06-D3(BJ)": 5.0, "rev-vdW-DF2": 5.8, "RPBE": null}, "spread_in_decades": 0.8}, {"celsius": 400, "log10_per_second": {"r²SCAN+rVV10": 6.1, "HSE06-D3(BJ)": 6.0, "rev-vdW-DF2": null, "RPBE": null}}]}]}, "notes": ["A separate search over sites and conformers found no product of this equation alone that lies more than 0.05 eV below this path's.", "HSE06-D3(BJ)'s exact exchange is on VASP's coarser grid (PRECFOCK = Fast). "], "states": {"about": "All of these are r²SCAN+rVV10's, unless a key names another method. An atom's number is its place in the cell, and a bonded neighbour is any atom within about 1.3 times the sum of the covalent radii, which at a saddle can be a mere contact. Energies count from the surface before the step, with any arriving gas far away. An imaginary wavenumber is from DFT's curvature along a direction that the optimiser's model gave, so its size is roughly a lower limit. Stiff vibrations are the harmonic ones above 1300 cm⁻¹, of the atoms around the reacting bonds alone. A slab's gap and edges are those of the whole thin slab at its k-points, surface states and underside included, so they aren't the material's own. Where a molecule has no bound empty level, its LUMO is a state of its box. The dipole is the whole cell's, and is positive where its positive end is on top. Bader's charges are from VASP's smooth valence density, in basins that critic2 found, and in tests lay up to 0.23 e from those of our DFT code (about 6% of Si's, and 10% of H's). ", "in_order": [{"state": "the surface before the step", "is": "a minimum", "energy_eV": 0.0, "lengths_Å": {"H134–C154": 3.45, "O113–H134": 0.97, "In153–C154": 2.14}, "stiff_vibrations_per_cm": [1448, 1450, 3035, 3126, 3132, 3596], "bonded_neighbours_Å": {"O113": "H134 0.97, Al109 1.85, Al99 2.03, In153 2.15", "H134": "O113 0.97", "In153": "O121 2.02, O132 2.03, O113 2.15, C154 2.14", "C154": "H156 1.09, H155 1.09, H157 1.09, In153 2.14"}, "bader_charges_e": {"O113": -1.44, "H134": 0.66, "In153": 1.67, "C154": -0.37}, "gap_eV": {"r²SCAN+rVV10": 4.57, "HSE06-D3(BJ)": 5.35}, "band_edges_from_the_vacuum_eV": {"r²SCAN+rVV10": {"highest_filled": -5.42, "lowest_empty": -0.85}, "HSE06-D3(BJ)": {"highest_filled": -6.22, "lowest_empty": -0.87}}, "dipole_e_Å": 0.73}, {"state": "the path's start", "is": "a minimum", "energy_eV": -0.09, "lengths_Å": {"H134–C154": 3.4, "O113–H134": 0.97, "In153–C154": 2.14}, "stiff_vibrations_per_cm": [1447, 1451, 3037, 3129, 3135, 3644], "bonded_neighbours_Å": {"O113": "H134 0.97, Al109 1.85, Al99 2.03, In153 2.21", "H134": "O113 0.97", "In153": "O121 2.01, O132 2.01, O113 2.21, C154 2.14", "C154": "H156 1.09, H155 1.09, H157 1.09, In153 2.14"}, "bader_charges_e": {"O113": -1.46, "H134": 0.66, "In153": 1.68, "C154": -0.32}, "gap_eV": {"r²SCAN+rVV10": 4.66, "HSE06-D3(BJ)": 5.43}, "dipole_e_Å": 0.61}, {"state": "the saddle", "is": "a saddle", "energy_eV": 1.98, "lengths_Å": {"H134–C154": 1.34, "O113–H134": 1.34, "In153–C154": 2.4}, "angles_deg": {"O113–H134–C154": 163, "In153–C154–H134": 56}, "imaginary_wavenumber_per_cm": 1317, "stiff_vibrations_per_cm": [1435, 1484, 1695, 2971, 3063, 3140], "bonded_neighbours_Å": {"O113": "Al109 1.78, Al99 1.88, In153 2.06", "H134": "C154 1.34, In153 2.00", "In153": "O121 1.96, O132 1.96, O113 2.06, H134 2.00, C154 2.40", "C154": "H155 1.09, H157 1.09, H156 1.10, H134 1.34, In153 2.40"}, "bader_charges_e": {"O113": -1.45, "H134": 0.42, "In153": 1.82, "C154": -0.46}, "gap_eV": {"r²SCAN+rVV10": 3.98, "HSE06-D3(BJ)": 4.97}, "dipole_e_Å": 0.82}, {"state": "the path's end", "is": "a minimum", "energy_eV": 1.09, "lengths_Å": {"H134–C154": 1.09, "O113–H134": 2.82, "In153–C154": 2.74}, "bonded_neighbours_Å": {"O113": "Al109 1.77, Al99 1.87, In153 1.95", "H134": "C154 1.09", "In153": "O113 1.95, O132 1.95, O121 1.96, C154 2.74", "C154": "H157 1.09, H134 1.09, H156 1.09, H155 1.10, In153 2.74"}, "bader_charges_e": {"O113": -1.45, "H134": 0.01, "In153": 1.84, "C154": -0.03}, "gap_eV": {"r²SCAN+rVV10": 4.25, "HSE06-D3(BJ)": 5.26}, "dipole_e_Å": 0.92}, {"state": "the surface after the step", "is": "a minimum", "bonded_neighbours_Å": {"O113": "Al109 1.77, Al99 1.88, In153 1.95", "In153": "O113 1.95, O132 1.95, O121 1.95"}, "bader_charges_e": {"O113": -1.43, "In153": 1.81}, "gap_eV": {"r²SCAN+rVV10": 3.6, "HSE06-D3(BJ)": 4.64}, "band_edges_from_the_vacuum_eV": {"r²SCAN+rVV10": {"highest_filled": -5.69, "lowest_empty": -2.09}, "HSE06-D3(BJ)": {"highest_filled": -6.46, "lowest_empty": -1.82}}, "dipole_e_Å": 0.68}, {"state": "the leaving gas", "is": "a molecule of CH₄", "lengths_Å": {"H134–C154": 1.09}, "bonded_neighbours_Å": {"H134": "C154 1.09", "C154": "H155 1.09, H157 1.09, H134 1.09, H156 1.09"}, "bader_charges_e": {"H134": -0.02, "C154": 0.1}, "homo_lumo_gap_eV": {"r²SCAN+rVV10": 9.69, "HSE06-D3(BJ)": 10.15}}]}, "structures": {"about": "Positions in Å of the reacting groups and the atoms that hold them, with the vacuum along +z. The slab is periodic in its plane, so two bonded atoms may be printed a cell apart. The minima and saddles are r²SCAN+rVV10's.", "the path's start": "Al99 2.69 0.53 11.34; Al109 3.59 3.18 11.70; O113 2.54 2.03 12.70; O121 0.65 4.35 12.60; O132 -0.47 1.50 12.59; H134 3.06 1.52 13.33; In153 0.69 2.69 13.73; C154 1.01 2.56 15.84; H155 1.61 3.40 16.17; H156 0.06 2.56 16.37; H157 1.54 1.63 16.07", "the saddle": "Al99 2.71 0.55 11.43; Al109 3.61 3.15 11.71; O113 2.59 2.00 12.62; O121 0.62 4.45 12.66; O132 -0.55 1.41 12.66; H134 2.55 1.88 13.95; In153 0.79 2.64 13.40; C154 2.17 1.94 15.24; H155 2.78 2.72 15.70; H156 1.20 1.93 15.77; H157 2.58 0.95 15.43", "the path's end": "Al99 2.73 0.55 11.46; Al109 3.62 3.14 11.73; O113 2.67 1.99 12.67; O121 0.62 4.48 12.67; O132 -0.59 1.38 12.68; H134 1.95 1.66 15.37; In153 0.87 2.59 13.13; C154 1.09 2.16 15.83; H155 1.12 3.24 15.64; H156 0.15 1.72 15.50; H157 1.15 2.03 16.91"}, "run_times": ["search for the lowest product with the learned potential PET-MAD and D3(BJ), 3 runs (157 to 167 atoms): 420 to 581 s each on 16 vCPUs (AMD EPYC).", "first guesses at the step's saddles with the learned potential PET-MAD and D3(BJ), 3 runs (157 to 167 atoms): 603 to 754 s each on 16 vCPUs (AMD EPYC, Intel Xeon).", "relaxations with a learned potential, and not DFT, 3 runs (152 to 162 atoms): 11 to 50 s each on one shared H100.", "checks of the proposed structures with the learned potential PET-MAD and D3(BJ), 4 runs (157 to 167 atoms): 60 to 96 s each on 8 vCPUs (AMD EPYC, Intel Xeon).", "r²SCAN+rVV10 relaxation in VASP, with the learned potential PET-MAD choosing the steps (154 atoms): 700 s on 16 vCPUs (AMD EPYC).", "r²SCAN+rVV10 single point in VASP, after a rough start in RPBE, 18 runs (152 to 162 atoms): 217 to 1,037 s each on 32 vCPUs (AMD EPYC, Intel Xeon).", "r²SCAN+rVV10 relaxation of a molecule in VASP, with the learned potential PET-MAD choosing the steps, 3 runs (5 to 13 atoms): 84 to 1,842 s each on 8 vCPUs (AMD EPYC).", "r²SCAN+rVV10 single point of a molecule in VASP, after a rough start in RPBE, 3 runs (5 to 13 atoms): 113 to 201 s each on 8 vCPUs (AMD EPYC, Intel Xeon).", "r²SCAN+rVV10 relaxation in VASP, with the learned potential PET-MAD choosing the steps, 14 runs (152 to 162 atoms): 288 to 801 s each on 32 vCPUs (AMD EPYC, Intel Xeon).", "relaxations with the learned potential PET-MAD and D3(BJ), 3 runs (152 to 162 atoms): 61 to 282 s each on 16 vCPUs (AMD EPYC).", "search for the step's paths with the learned potential PET-MAD and D3(BJ) (157 atoms): 5,248 s on 16 vCPUs (AMD EPYC).", "searches for saddles and their ends with a learned potential, and not DFT, 3 runs (157 atoms): 6 to 171 s each on one shared H100.", "turning groups about their bonds, with no energies: 5 s on 4 vCPUs (Intel Xeon).", "r²SCAN+rVV10 search for saddles and their ends in VASP, with the learned potential PET-MAD choosing the steps (157 atoms): 11,615 s on 32 vCPUs (AMD EPYC).", "rev-vdW-DF2 single point of a molecule in VASP, after a rough start in RPBE (5 atoms): 39 s on 8 vCPUs (AMD EPYC).", "RPBE single point of a molecule in VASP, after a rough start in RPBE (5 atoms): 21 s on 8 vCPUs (AMD EPYC).", "HSE06-D3(BJ) single point of a molecule in VASP, after a rough start in RPBE (5 atoms): 32 s on 8 vCPUs (AMD EPYC).", "rev-vdW-DF2 single point in VASP, after a rough start in RPBE, 5 runs (152 to 157 atoms): 235 to 392 s each on 16 vCPUs (AMD EPYC, Intel Xeon).", "RPBE single point in VASP, after a rough start in RPBE, 5 runs (152 to 157 atoms): 217 to 266 s each on 16 vCPUs (AMD EPYC, Intel Xeon).", "HSE06-D3(BJ) single point in VASP, after a rough start in RPBE, 5 runs (152 to 157 atoms): 665 to 749 s each on 32 vCPUs (AMD EPYC, Intel Xeon).", "r²SCAN+rVV10 force constants by finite differences in VASP, 5 runs (152 to 157 atoms): 2,619 to 8,855 s each on 32 vCPUs (AMD EPYC, Intel Xeon).", "r²SCAN+rVV10 force constants by finite differences in VASP (5 atoms): 774 s on 8 vCPUs (AMD EPYC)."]}